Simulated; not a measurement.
{"formula": "CaAg2P2", "space_group": "I4/mmm", "property": "optical response and colour of a metal", "method": {"name": "r²SCAN", "program": "dft", "known_error": "In our tests on 21 metals, its reflectance near 633 nm missed the measured one by 4 percentage points in the median, but by 19 to 28 in copper, TiN and AuAl₂, and in an earlier test by 38 in VN."}, "notes": ["The spectrum is that of independent particles, without local fields or spin–orbit coupling. The free electrons' damping isn't calculated, but taken as 0.1 eV. The transitions between bands are smeared by 0.1 eV, and their lifetimes, which would smooth peaks and dips, are left out.", "A reflectance is a flat surface's at normal incidence, and the colour is that of its mirror reflection in daylight. They and ε are means over polarisations. The film is free-standing and has that mean ε, and the sunlight is AM1.5G. The sphere is far smaller than the wavelength, and a value for a range is a mean over photon energy.", "r²SCAN puts the filled d bands of Ag too high, so any transitions from them begin too low, in a true metal by some tenths of an eV.", "The lowest plasmon is taken as the first energy at which ε₁ rises through zero with an ε₂ under 2, or under 5 if that zero is sharp. The strongest peak of energy loss can lie far higher. Over 8 eV ε₁ often grazes zero, so the plasmon can be many eV wide, and another zero could have counted. Its energy hasn't been tested against measurement."], "values": {"unscreened_plasma_energy_of_free_electrons_eV": 3.36, "least_unscreened_plasma_energy_over_polarisations_eV": 2.86, "polarisation_of_plasmon_and_onset": "along c", "lowest_plasmon_eV": 14.44, "interband_onset_eV": null, "reflectance_percent": {"450 nm": 43, "550 nm": 43, "633 nm": 39, "650 nm": 39}, "permittivity_at_633_nm": {"ε1": 4.5, "ε2": 13}, "interband_ε2": {"0.5 eV": 15, "0.75 eV": 11, "1 eV": 10, "1.25 eV": 11, "1.5 eV": 9.6, "2 eV": 12, "3 eV": 9.0, "5 eV": 10}, "colour_CIELAB": {"L*": 71, "a*": -3, "b*": 0, "C*": 3}, "sunlight_absorbed_by_an_opaque_piece_percent": 59, "daylight_through_a_10_nm_film_percent": 39, "width_of_hyperbolic_range_eV": 0.0, "absorption_of_a_small_sphere_in_water_um2_per_um3": {"400 to 700 nm": 11, "700 to 1350 nm": 6.8}, "mean_interband_ε2_from_800_to_2500_nm": 11}, "structure": {"cell": {"a": 4.171, "c": 10.971}, "sites": [["Ca", "2a", 0, 0, 0], ["Ag", "4d", 0, 0.5, 0.25], ["P", "4e", 0, 0, 0.3973]], "relaxed_in": "r²SCAN", "starting_structure": "a calculated one from the Alexandria database"}, "ground_state": {"method": "r²SCAN", "program": "dft", "energy_above_hull_meV_per_atom": 123, "magnetic_order": "none"}, "notes_on_the_results": {"notes": ["The free electrons' plasma energy is 3.36 eV (2.9 across c and 4.2 along c). The plasmon is given for light polarised along c, where the crystal conducts best. That polarisation's ε₁ first rises through zero at 0.93 eV, but with an ε₂ of 25 that is too damped to count as a plasmon. The lowest zero that is sharp, or has little loss, is the plasmon at 14.44 eV.", "Up to 8 eV, the mean ε₂ of the transitions between bands has local peaks of 14 at 1.9 eV, 11 at 3.7 eV and 11 at 5.0 eV. For light polarised along c, the ε₂ of the transitions between bands is already over 1 at 0.3 eV, the lowest energy that is looked at, so no onset is given. A clear window, in which it stays under 1 just above the plasmon, is looked for only where the plasmon lies under 5 eV.", "At 633 nm, by axis, ε is 9.0 + 3.4i across c and −4.7 + 33i along c. Depending on the polarisation, it reflects 27% across c and 64% along c, a contrast of 37 points.", "Between 0.5 and 5 eV, a small sphere of it in water absorbs with its most prominent peak at 0.88 eV, where its cross-section for each volume is 12 μm² per μm³ and ε is −2.1 + 5.4i. By 5 eV that cross-section has risen further, to 46. The sphere's plasmon needs ε₁ near −3.5 and a small ε₂.", "From 3.69 eV to 5.25 eV, ε₁ is negative for one polarisation and positive for another, and that is the widest of several such stretches. But to count as hyperbolic it has to be larger in size than ε₂ in both, and no such range is 0.05 eV wide. Within that stretch it comes nearest at 3.92 eV, where ε is 4.9 + 10i across c and −2.2 + 9.0i along c."]}, "run_times": {"this_property": ["r²SCAN single point with independent-particle optics (5 atoms, 800 k-points, 400-point k-mesh for the optics, 64 bands, k·p interpolation between the k-points): 31 s on 4 vCPUs (AMD EPYC)."]}}